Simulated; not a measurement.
{"formula": "RbNa2B6O10Br", "space_group": "Pnma", "property": "spin–orbit splittings at the band edges", "method": {"name": "r²SCAN with spin–orbit coupling", "program": "dft", "known_error": "In our tests on 11 semiconductors with no atom heavier than tellurium, r²SCAN's split-off energies were typically 5% under the measured ones (in Carrier and Wei, arXiv:cond-mat/0403409), while its gaps are usually too narrow, and its spin splittings have had only one test against measurement (Sakano et al., arXiv:1205.3005)."}, "notes": ["The bands, and so the gap, were made self-consistent with spin–orbit coupling, with no atom moved.", "The crystal has an inversion, which with time reversal keeps every level twofold, so no band's spins are split.", "The remaining notes are on the crystal's structure and ground state.", "The gap in r²SCAN is typically 20 to 30% too narrow, by our tests."], "values": {"r²SCAN_gap_without_the_coupling_eV": 5.67, "r²SCAN_gap_with_the_coupling_eV": 5.56, "valence_top_at": "Γ", "conduction_bottom_at": "Γ", "valence_spin_splitting_meV": 0, "valence_spin_splitting_coefficient_α_eV_Å": 0, "conduction_spin_splitting_meV": 0, "conduction_spin_splitting_coefficient_α_eV_Å": 0}, "structure": {"cell": {"a": 12.754, "b": 9.521, "c": 8.488}, "sites": [["Rb", "4a", 0, 0, 0], ["Na", "4b", 0, 0, 0.5], ["Na", "4c", 0.2018, 0.25, 0.248], ["B", "4c", 0.17, 0.25, 0.6089], ["B", "4c", 0.4744, 0.25, 0.8021], ["B", "8d", 0.1926, 0.6134, 0.2808], ["B", "8d", 0.235, 0.0116, 0.5333], ["O", "4c", 0.0804, 0.25, 0.7106], ["O", "4c", 0.2692, 0.25, 0.7067], ["O", "8d", 0.0785, 0.6252, 0.3017], ["O", "8d", 0.1719, 0.126, 0.5051], ["O", "8d", 0.2089, 0.4992, 0.1699], ["O", "8d", 0.2468, 0.5932, 0.4274], ["Br", "4c", 0.444, 0.25, 0.2275]], "relaxed_in": "r²SCAN", "starting_structure": "a measured one from the Crystallography Open Database"}, "ground_state": {"method": "r²SCAN", "program": "dft", "energy_above_hull_meV_per_atom": 0, "magnetic_order": "none"}, "notes_on_the_results": {"notes": ["Without the coupling, neither edge is a threefold level that lies clear of the other bands, so no split-off energy is given."]}, "run_times": {"this_property": ["r²SCAN+SOC single point with band energies (80 atoms, 12 k-points, with a search for the band edges over many further k-points): 38 s on 16 vCPUs (AMD EPYC)."]}}